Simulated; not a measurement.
{"formula": "MnFeNiAl", "space_group": "F-43m", "property": "magnetic moments under pressure", "method": {"name": "r²SCAN, from cells of slightly less and more volume with the shape and atoms relaxed, at 0 K", "program": "dft", "known_error": "In our tests of r²SCAN on three strongly magnetic metals, the net moment's fall with pressure was within 12% of the measured one in two of them, but three times too small in YFe₂, and in 29 crystals whose d ln m/d ln V was 1 or more, another meta-GGA found no magnetic order in half, and typically differed by a factor of two in the rest."}, "notes": ["The remaining notes are on the crystal's structure and ground state.", "r²SCAN puts the magnetic metals Cr, Fe and Co too low in energy beside many of their compounds, so one that has been made can seem unstable, most of all where that element is among its competing phases.", "r²SCAN can give a metal moments that are too large, or that the real one lacks, and can choose the wrong order."], "caution": "The crystal's structure or ground state is in some doubt; see the notes after the results.", "structure": {"cell": {"a": 5.734}, "sites": [["Mn", "4a", 0, 0, 0], ["Fe", "4c", 0.25, 0.25, 0.25], ["Ni", "4d", 0.75, 0.75, 0.75], ["Al", "4b", 0.5, 0.5, 0.5]], "relaxed_in": "r²SCAN", "starting_structure": "a calculated one from the Open Quantum Materials Database"}, "values": {"log_moment_slope_with_log_volume": 0.72, "hydrostatic_bulk_modulus_GPa": 167}, "ground_state": {"method": "r²SCAN", "program": "dft", "energy_above_hull_meV_per_atom": 86, "magnetic_order": "ferrimagnetic"}, "notes_on_the_results": {"notes": ["With 2% less and more volume (steps of 0.02 in ln V), and the shape and atoms relaxed, in the same magnetic order, the pressure changes by +3.51 and −3.18 GPa, which is a bulk modulus of 167 GPa.", "The integral of the spin density's size, which is 1.40 μB per atom, changes by −1.42% when squeezed and by +1.45% when stretched, so d ln m/d ln V is 0.72. The net moment changes by −0.011 and +0.015 μB per formula unit.", "The remaining notes are on the crystal's structure and ground state.", "In its magnetic order, a distortion shifts atoms by up to 0.04 Å, which is averaged out in the structure that is given."]}, "run_times": {"this_property": ["r²SCAN relaxation in a fixed cell, 3 runs (16 atoms, 500 k-points, spin-polarised): from 39 s (4 steps) to 43 s (3 steps) on 16 vCPUs (Intel Xeon), summing to 2.0 min."]}}